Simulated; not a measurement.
{"formula": "Y3Mg3PdCuAu", "space_group": "P-6", "property": "relaxed structure and formation energy", "method": {"name": "r²SCAN", "program": "our DFT code", "known_error": "On alloys and other crystals with few anions or none in our tests, it missed measured formation enthalpies by 0.05 eV per atom and volumes by 1.5% on average. Its competing phases and elements may have used any of our builds. Put on one zero, their energies agreed within 0.13 meV per atom in nine of ten, but about one magnetic run in fifty ended in another state."}, "notes": ["A learned potential took the relaxation's first steps, and DFT finished it. No distortion of lower symmetry was looked for, except any that an order of spins or orbitals brings, so the crystal may be unstable against one.", "The values with spin–orbit coupling rest on a further run, with no atom moved. All the others leave it out. In our tests on six compounds, our DFT code and VASP differed by 0.01 eV per atom on average in the coupling's effect on the formation energy.", "The hull is built from a list of measured and predicted phases of these elements, in the same method. Most of those were relaxed by a learned potential and then loosely by DFT, which in a few left the potential's cell as it was.", "In our tests the cohesive energies of 22 transition metals missed by 0.4 eV per atom on average, and a compound carries its elements' errors in proportion.", "The states at the Fermi level are averaged over about 0.1 eV.", "Our list of phases has no other structure of this formula, so none was compared."], "values": {"formation_energy_eV_per_atom": -0.55, "energy_above_hull_meV_per_atom": 1, "cohesive_energy_eV_per_atom": 3.76, "band_gap_eV": 0.0, "states_at_fermi_level_per_eV_per_atom": 0.77, "unenhanced_sommerfeld_coefficient_mJ_per_K2_per_mol_of_atoms": 1.81, "density_g_per_cm3": 5.96, "volume_Å3_per_atom": 21.87, "magnetic_order": "none", "formation_energy_with_spin_orbit_eV_per_atom": -0.561, "band_gap_with_spin_orbit_eV": 0.0, "states_at_fermi_level_with_spin_orbit_per_eV_per_atom": 0.75, "dimensions_of_bonding": 3, "is_polar": false, "nearest_neighbours_Å": {"Mg–Cu": 2.69, "Mg–Au": 2.94, "Mg–Pd": 2.96, "Y–Pd": 2.99}, "neighbours": {"Y": "2 Pd at 2.99 Å, 2 Au at 3.05 Å, 1 Cu at 3.14 Å and 6 Mg (2 at 3.28, 2 at 3.36 and 2 at 3.38 Å)", "Mg": "2 Cu at 2.69 Å, 1 Au at 2.94 Å, 1 Pd at 2.96 Å, 2 Mg at 3.16 Å and 6 Y (2 at 3.28, 2 at 3.36 and 2 at 3.38 Å)", "Pd": "3 Mg at 2.96 Å and 6 Y at 2.99 Å", "Cu": "6 Mg at 2.69 Å and 3 Y at 3.14 Å", "Au": "3 Mg at 2.94 Å and 6 Y at 3.05 Å"}, "shortest_distances_of_other_pairs_Å": {"Y–Y": 3.89, "Pd–Pd": 3.94, "Cu–Cu": 3.94, "Au–Au": 3.94}, "lowest_mixture_of_other_formulas": [{"formula": "Y3Mg3CuAu2", "space_group": "P-62m", "share_of_atoms": 0.5, "formation_energy_eV_per_atom": -0.569, "structure_is_from": "OQMD"}, {"formula": "Y3Mg3Pd2Cu", "space_group": "P-62m", "share_of_atoms": 0.5, "formation_energy_eV_per_atom": -0.532, "structure_is_from": "OQMD"}], "energy_above_that_mixture_meV_per_atom": 1}, "structure": {"cell": {"a": 7.593, "c": 3.941}, "sites": [["Y", "3j", 0.3266, 0.0771, 0], ["Mg", "3k", 0.0921, 0.665, 0.5], ["Pd", "1b", 0, 0, 0.5], ["Cu", "1c", "1/3", "2/3", 0], ["Au", "1f", "2/3", "1/3", 0.5]], "relaxed_in": "r²SCAN", "before_relaxation": {"source": "a calculated one from the Open Quantum Materials Database", "space_group": "P-6", "cell": {"a": 7.514, "c": 4.042}, "sites": [["Y", "3j", 0.3264, 0.0743, 0], ["Mg", "3k", 0.0919, 0.6679, 0.5], ["Pd", "1b", 0, 0, 0.5], ["Cu", "1c", "1/3", "2/3", 0], ["Au", "1f", "2/3", "1/3", 0.5]]}}, "notes_on_the_results": {"notes": ["The formation energy is relative to hcp Y (ferromagnetic in r²SCAN, unlike the real metal; the moments lower that metal by about 40 meV per Y atom), hcp Mg, fcc Pd (ferromagnetic in r²SCAN, unlike the real metal; the moments lower that metal by about 10 meV per Pd atom), fcc Cu and fcc Au.", "No lower state came from starting with parallel or opposed spins."]}, "run_times": {"relaxation_and_ground_state": ["The learned potential PET-MAD, first guess at the structure, which DFT may not use (9 atoms): 14 s on 4 vCPUs (AMD EPYC).", "Our DFT code, r²SCAN single point, 8 runs (9 atoms): from 10 s (225 k-points, light settings) to 26 s (588 k-points) on 4 vCPUs (AMD EPYC), summing to 2.2 min.", "Our DFT code, r²SCAN single point, 5 runs (spin-polarised, light settings): from 12 s (18 atoms, 5×5×5 k-mesh) to 47 s (18 atoms, 162 k-points) on 16 vCPUs (AMD EPYC), summing to 2.5 min.", "Our DFT code, r²SCAN relaxation, 2 runs (9 atoms): 10 s (250 k-points, 6 steps) and 27 s (588 k-points, 8 steps) on 16 vCPUs (AMD EPYC).", "Our DFT code, r²SCAN single point with band energies (9 atoms, 270 k-points, bands at 152 k-points): 15 s on 16 vCPUs (AMD EPYC).", "Our DFT code, r²SCAN single point with density of states (9 atoms, 128 k-points, 1,024-point k-mesh for the density of states): 21 s on 4 vCPUs (AMD EPYC).", "Our DFT code, r²SCAN+SOC single point with density of states (9 atoms, 128 k-points, 1,024-point k-mesh for the density of states): 30 s on 16 vCPUs (AMD EPYC).", "Together these used 73 vCPU-minutes."]}}